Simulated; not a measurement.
{"formula": "Tl", "space_group": "P6_3/mmc", "property": "relaxed structure and ground state", "method": {"name": "r²SCAN+D4", "program": "dft", "in_general": "The crystal is relaxed with density functional theory in a plane-wave PAW code, using r²SCAN+D4, with spin. That is r²SCAN, a meta-GGA functional, with the D4 correction for dispersion forces. DFT starts from a learned potential's guess (PET-MAD or PET-OMat) where that lies near the starting structure, and from the starting structure too where the guess goes far. A few collinear magnetic orders are tried wherever a moment survives, and the relaxation keeps the starting symmetry unless such an order lowers it. All this is at 0 K, for perfectly ordered crystals, without zero-point energy, spin–orbit coupling or a Hubbard U. D4 adds an attraction between pairs of atoms, whose strength goes by their elements, their numbers of neighbours and their estimated charges, and a term for triples. For many elements the pairs' strength can change abruptly with the number of neighbours, which put steps of up to 40 meV per atom in the energies of their measured crystals as we scaled the cells. Such steps turned up with Be, Na, Mg, K, Ca, Cr, Mn, Fe, Co, Ni, Rb, Sr, Tc, Ru, Pd, In, Sn, Cs, Ba, Eu, Re, Os, Tl and Pb, though seldom with some of them. Smaller ones, of up to about 7 meV per atom, also turned up with some of the other elements, most often Mo and W."}, "notes": ["The dispersion term of r²SCAN+D4 can change abruptly with an atom's number of neighbours. As we scaled measured crystals' cells, this put steps of up to 13 meV per atom in the energies of some with Tl. We didn't check this crystal or its elements' references for such a step. One could make its cell and energy wrong."], "structure": {"cell": {"a": 3.514, "c": 5.532}, "sites": [["Tl", "2c", "1/3", "2/3", 0.25]], "relaxed_in": "r²SCAN+D4", "starting_structure": "a measured one from the Crystallography Open Database", "before_relaxation": {"space_group": "P6_3/mmc", "cell": {"a": 3.456, "c": 5.525}, "sites": [["Tl", "2c", "1/3", "2/3", 0.25]]}}, "values": {"volume_Å3_per_atom": 29.58, "density_g_per_cm3": 11.47, "formation_energy_eV_per_atom": 0.0, "band_gap_eV": 0.0, "magnetic_order": "none"}, "measured": ["Measured at 297 K: a = 3.456 Å and c = 5.525 Å (Wyckoff, Crystal Structures, volume 1, 1963; COD 9008519). The relaxed volume is 3.5% larger."], "notes_on_the_results": {"notes": ["Relaxed Tl: space group P6_3/mmc, 2 atoms in the primitive cell, 29.58 Å³ per atom, 11.47 g/cm³", "Neighbours: Tl has 12 Tl (6 at 3.43 and 6 at 3.51 Å) [anticuboctahedron].", "Formation energy: 0.000 eV per atom, from hcp Tl (space group P6_3/mmc).", "Magnetism: no moments survive from a start with parallel spins.", "Band gap (r²SCAN+D4): none, so it is a metal. The density of states at the Fermi level, averaged over about 0.1 eV, is 0.40 per eV per atom."]}, "run_times": {"this_calculation": ["r²SCAN+D4 single point (2 atoms, 196 k-points, spin-polarised): 3 s on 4 vCPUs (AMD EPYC).", "r²SCAN+D4 relaxation, 2 runs (2 atoms, 6 steps): 13 s (1,764 k-points) and 45 s (4,332 k-points) on 4 vCPUs (AMD EPYC).", "r²SCAN+D4 single point with band energies (2 atoms, 847 k-points, bands at 300 k-points): 11 s on 4 vCPUs (AMD EPYC).", "Together these used 4.8 vCPU-minutes."]}}